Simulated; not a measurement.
{"formula": "MgCdSe2", "space_group": "P-4m2", "property": "point defect", "of": {"defect": "Se on Cd's site"}, "method": {"name": "r²SCAN+rVV10 supercell at one k-point, searched from several starting structures in PBEsol, corrected for its size, and set against HSE06's band edges", "program": "VASP 6.6.1, with our DFT code for the band edges and the permittivity, and pydefect 0.10.1 for the correction", "known_error": "This sort of defect wasn't checked systematically, but donors' levels deeper than 0.1 eV were 0.4 eV from measured ones on average, and anion vacancies' 0.6 eV; formation energies were 0.5 eV off for Schottky and Frenkel pairs, nearly all in halides, and a like calculation of neutral oxygen vacancies was 0.8 eV off."}, "notes": ["Charges from +4 to −2 were calculated, in a supercell of 48 atoms whose images lie 11.3 Å apart. There, at one k-point, VASP relaxed 22 defect structures with PBEsol, and then, with r²SCAN+rVV10, the best at each charge that the defect held. A relaxation stops, often at its first step in the second functional, once it is predicted to gain under 4 meV more in the first or 8 meV in the second, and that gain is counted. One that runs out of steps may have up to 50 meV left. The size correction (after Kumagai and Oba) uses a static permittivity of 7.9 to 8.1 by axis.", "The remaining notes are on the crystal's structure and ground state.", "The gap in r²SCAN+rVV10 is typically 20 to 30% too narrow, by our tests."], "caution": "Some of these results are doubtful; see the notes after them.", "structure": {"cell": {"a": 4.259, "c": 5.991}, "sites": [["Mg", "1a", 0, 0, 0], ["Cd", "1c", 0.5, 0.5, 0.5], ["Se", "2g", 0, 0.5, 0.2388]], "relaxed_in": "r²SCAN+rVV10", "starting_structure": "a calculated one, made by putting other elements into a structure from the Materials Project or the Crystallography Open Database and relaxing it with the learned potential PET-OMat"}, "values": {"host_band_gap_eV": 2.49, "stable_charges": [2, 1, 0, -1, -2], "transition_levels": [{"charges": "+2/+1", "above_valence_band_eV": 0.29, "below_conduction_band_eV": 2.2}, {"charges": "+1/0", "above_valence_band_eV": 0.73, "below_conduction_band_eV": 1.76}, {"charges": "0/-1", "above_valence_band_eV": 1.97, "below_conduction_band_eV": 0.52}, {"charges": "-1/-2", "above_valence_band_eV": 1.99, "below_conduction_band_eV": 0.5}], "formation_energy_with_fermi_level_at_valence_band_top_eV": {"+2": 0.67, "+1": 0.96, "0": 1.69, "-1": 3.66, "-2": 5.65}, "formation_energy_with_fermi_level_in_mid_gap_eV": 1.69, "growth_for_these_energies": {"favours_the_defect": "most", "chemical_potentials_from_elements_at_0_K_eV": {"Se": -0.07, "Cd": -1.39}, "in_equilibrium_with": ["the phases into which the crystal would decompose, in its place", "solid CdSe from the Materials Project", "solid MgSe₂ from the Materials Project"]}, "opposite_growth": {"chemical_potentials_from_elements_at_0_K_eV": {"Se": -1.45, "Cd": 0.0}, "in_equilibrium_with": ["the phases into which the crystal would decompose, in its place", "elemental Cd", "solid MgSe from the Materials Project"], "adds_to_formation_energy_eV": 2.77}, "unpaired_electrons": {"+2": 0, "+1": 1, "0": 0, "-1": 1, "-2": 0}, "capture_of_a_carrier": {"charge_before": 1, "captures": "electron", "zero_phonon_line_eV": 1.76, "relaxation_energy_eV": 0.64, "mean_phonon_energy_meV": 22, "huang_rhys_factor": 28.6, "classical_barrier_to_nonradiative_capture_eV": 0.49, "emission_peak_if_radiative_eV": 1.12, "emission_width_at_300_K_eV": 0.44}}, "ground_state": {"method": "r²SCAN+rVV10", "program": "our DFT code", "energy_above_hull_meV_per_atom": 14, "magnetic_order": "none"}, "notes_on_the_results": {"notes": ["Aligned by the mean electrostatic potential, HSE06's valence-band top lies 0.30 eV below r²SCAN+rVV10's, and its conduction-band bottom 0.17 eV above r²SCAN+rVV10's, whose gap is 2.02 eV with the supercell's settings. Unless it is said below, a deep level stays put while those edges move, so its depth changes by that edge's shift.", "At a charge of +2, it has 4 Se at 2.59 Å, where Cd had 4 Se at 2.64 Å. At a charge of +1, with one unpaired electron and 83% of the atoms' spin on two Se, it has 4 Se at 2.57 to 3.08 Å, where Cd had 4 Se at 2.64 Å, and lies 0.5 Å off the site. At a charge of 0, it has 3 Se at 2.57 to 2.60 Å, where Cd had 4 Se at 2.64 Å, and lies 0.9 Å off the site. At a charge of −1, with one unpaired electron and 60% of the atoms' spin on one Se, it has 2 Se at 2.54 to 2.65 Å and 1 Mg at 3.07 Å, where Cd had 4 Se at 2.64 Å, and lies 1.3 Å off the site. At a charge of −2, it has 2 Se at 2.51 to 2.83 Å and 2 Mg at 2.66 Å, where Cd had 4 Se at 2.64 Å, and lies 1.7 Å off the site, and one Se atom has moved 1.2 Å away from the defect's site.", "These energies put the crystal 14 meV per atom above its competing phases, which is within the functional's error, so the chemical potentials are those at which those phases coexist.", "At a charge of +1 the defect can capture an electron from the conduction-band bottom, which frees 1.76 eV. The atoms then move, by 4.7 amu^½ Å in mass-weighted distance, and give 0.64 eV to phonons, so the emission peaks at 1.12 eV. Of that relaxation, 0.12 eV is the correction for the cell's size, mostly for the ions' polarisation beyond it. The motion and its forces are only those within the cell. By the forces that set off that motion, the phonons' mean energy is 22 meV, and so the Huang–Rhys factor is 29. That makes the band 0.28 eV wide at half its height in the cold, and 0.44 eV at 300 K. The two states' parabolas cross 0.49 eV up, which is the classical barrier to capture without light. Any error in HSE06's gap passes into these energies. Stiff modes rule the phonons' mean energy, so the Huang–Rhys factor is a lower bound. In our tests in GaN, this method's emission peaks were 0.15 to 0.9 eV too low.", "So near the valence-band top, and at so high a charge, (+2/+1) may not lie in the gap at all, given the error of the correction for the cell's size.", "The level (+2/+1) lies inside r²SCAN's own valence band, and would leave the gap if it moved with that edge to HSE06's. The charge −1 is stable by only 0.01 eV, which is within this method's error, so it may not be stable at all. Places off the site weren't searched at a charge of +4, and so small an ion may lie lower at one. Only the nearest neighbours are listed, so longer bonds may be left out. HSE06 often makes so wide a gap too narrow, by a few tenths of an eV or, in the widest, by over 2 eV, so levels may lie further from one edge or both than is given, and one just inside the true gap may be missed. The edges' error also passes into the formation energies of charged states, and of those with a shallow or localised carrier."]}, "run_times": {"this_property": ["Our DFT code, r²SCAN single point, 2 runs (4 atoms): 3 s (96 k-points) and 7 s (360 k-points) on 4 vCPUs (Intel Xeon).", "Our DFT code, r²SCAN single point with band energies, 3 runs (4 atoms): from 4 s (96 k-points, bands at 3 k-points) to 7 s (96 k-points, bands at 78 k-points) on 4 vCPUs (Intel Xeon), summing to 16 s.", "Our DFT code, HSE06 single point (4 atoms, 108 k-points): 14 s on 16 vCPUs (Intel Xeon).", "Our DFT code, r²SCAN DFPT Γ-point phonons, permittivity and Born charges with their ground state (4 atoms, 150 k-points, 600-point k-mesh for the field's response in a reduced basis): 3.1 min on 4 vCPUs (Intel Xeon).", "pydefect, finite-size charge corrections, 22 runs: 2 to 3 s each on 4 vCPUs, summing to 48 s.", "Its runs, timed or not, include those on the perfect crystal, and any on an element, but not those behind its hull of competing phases."]}}